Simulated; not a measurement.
{"film": "amorphous In–Ga oxide (In:Ga = 2:1)", "defect": "one added H", "method": "Plane-wave PAW DFT in VASP 6.6.1, with the potentials In_d, Ga_d_GW, Zn, O and H, at 450 eV, in a periodic amorphous cell of about 72 metal atoms, made self-consistent at the one k-point (¼, ¼, ¼). Each run begins with a rough one in PBEsol, which in a charged cell gives a BRMIX warning, as it starts from neutral atoms. Every run is a single point at a structure that r²SCAN relaxed in our DFT code, in a cell that a learned potential had quenched. A defect's structure is a minimum from a search about one site. It needn't be the lowest there, nor its charge the stable one. The cell has one defect for about 100 O, and a uniform background cancels any charge. Its O are matched to the perfect film's by the least movement, which also names any vacant site, and a distance from the defect is from the nearest of that site and its H. r²SCAN and LAK are meta-GGAs, and HSE06 is a screened hybrid. A quadrupole coupling, as NMR sees it, is C_Q = eQV_zz/h, where V_zz is the largest principal value in size of the electric field gradient at the nucleus, with the atoms at rest and no spin. η is that tensor's asymmetry, from 0 to 1, and near 1 the sign of C_Q means little. Q is 2.85783 for ²H, −25.58 for ¹⁷O, 772 for ¹¹⁵In, 107 for ⁷¹Ga and 122 for ⁶⁷Zn, in mb (Pyykkö, Mol. Phys. 116, 1328, 2018), the last good to 8%. The cores are frozen, so their polarisation is left out. The atoms described are any H, any hydroxyl's O, the nearest metal to any H on metal and, where electrons are trapped, the nearby metal or pair of metals whose spheres gain most s electrons in r²SCAN. Beside an H, those must also match the metals that hold the electrons in our DFT code. If that leaves no O or no metal, the most changed one is added, which is that within 4 Å whose 1s level the defect moves most, up or down. In, Ga and Zn count as bonded to O within 2.65, 2.35 and 2.5 Å, and to H within 2.45, 2.2 and 2.25, and H to O within 1.3.", "film's_making": "The film is modelled by 8 cubic, periodic and stoichiometric cells of 180 atoms, with no surface and no hydrogen of their own. A learned potential cooled each from a melt, at 10 K/ps from 1,900 to 700 K, at no pressure. r²SCAN relaxed the cells to zero pressure, though a cube keeps a shear stress of about 1 GPa, and aged them: it put a vacancy (neutral, and +2) or a proton at each O, or a hydride beside each metal atom, relaxed, undid that and relaxed again, and kept any form that was over 0.04 eV lower with no O–O or metal–metal bond. A wider search can still find lower ones. A sputtered or ALD film isn't made so, and its structure may differ.", "known_errors": "Against PySCF's r²SCAN with all electrons in 11 small molecules, the gradients at In, Ga and Zn were on average 10 to 12% too small with the usual potentials, and 2 to 4% with semicore ones, which free the next s and p shells. With either they were about 4% too small at O, and 3% too large at H. In four cells of amorphous InGaZnO₄, semicore potentials raised In's by 10%, Ga's by 9% and Zn's by 4%. No value here is corrected for that. In five defects' cells with the usual potentials, a cutoff of 600 eV or four k-points moved an element's in r²SCAN by under 1% on average. No larger cell was tried, and no second code has repeated a film.", "lab_check": "Against seven measured couplings of Zn, Ga and O in crystalline oxides and hydroxides, r²SCAN's median miss was 20%, which misses our bar of 15%, LAK's 20% and HSE06's 18%. r²SCAN's were 20 to 26% too small at three Ga, 43% at the one Zn, and up to 17% too large at three O. With semicore potentials, which we tried afterwards, its median miss was 18%. We found none at In or H, or in a film.", "series": "Quadrupole couplings: added H atoms in amorphous In–Ga oxide (In:Ga = 2:1)", "cell": {"name": "cell 5, site 131", "atoms_with_no_defect": "In48 Ga24 O108", "side_Å": 13.2, "film's_density_g/cm³": 6.44}, "charge": "−1", "hydrogen_is": "H on metal", "atoms_within_4_Å_of_the_defect_or_described_below,_by_their_numbers_in_this_cell,_xyz_in_Å": "H 180: 0.00 0.00 0.00; In 43: -0.40 -1.37 1.04; Ga 68: -0.66 1.74 -1.62; O 109: -1.00 0.07 -2.28; O 129: -1.04 2.44 0.09; O 162: 1.36 -0.36 2.41; Ga 62: 2.46 0.61 1.28; O 93: 0.92 -2.68 -0.23; O 138: 1.71 2.21 0.84; O 131: -1.63 -0.24 2.41; Ga 59: -2.10 1.42 1.48; O 126: 2.96 -0.34 -0.35; Ga 69: 2.15 -1.77 -1.21; O 75: -1.91 -2.45 -0.22; O 88: -3.07 0.62 0.08; In 42: -2.72 -0.86 -1.38; O 170: 0.89 2.10 -2.62; In 9: 2.64 1.05 -2.27; O 103: 2.07 -0.93 -2.85; O 125: -0.91 2.23 2.81; In 5: -0.58 -3.34 -1.65; O 89: -0.30 -2.96 2.33; In 19: -0.16 0.42 3.90; In 28: 0.22 3.64 1.61", "about_this_form": ["This form came from a search for H on metal, which usually isn't the lowest at this charge: in r²SCAN a hydroxyl beside a metal–metal bond is often lower.", "The film doesn't go back once this defect is undone, so its changes include a lasting rearrangement."], "nuclei": [{"nucleus": "²H of atom 180", "is": "an H on metal", "neighbours_(and_how_many_O_each_metal_has)": "In at 1.77 Å (5 O); nearest O at 2.49 and 2.65 Å", "C_Q_MHz": {"r²SCAN": 0.055, "LAK": 0.057, "HSE06": 0.056}, "η": {"r²SCAN": 0.11, "LAK": 0.11, "HSE06": 0.11}}, {"nucleus": "¹⁷O of atom 88", "is": "the most changed O within 4 Å", "neighbours_(and_how_many_O_each_metal_has)": "Ga at 1.88 Å (5 O), In at 2.11 Å (6 O), In at 2.11 Å (6 O)", "from_the_defect_Å": 3.14, "in_the_perfect_film": "Ga at 1.88 Å (5 O), Ga at 2.10 Å (5 O), In at 2.16 Å (6 O), In at 2.27 Å (6 O)", "moved_from_there_Å": 1.94, "in_the_perfect_film_in_r²SCAN": {"C_Q_MHz": 1.57, "η": 0.39}, "C_Q_MHz": {"r²SCAN": 5.47, "LAK": 5.09, "HSE06": 5.72}, "η": {"r²SCAN": 0.19, "LAK": 0.21, "HSE06": 0.18}}, {"nucleus": "¹¹⁵In of atom 43", "is": "the nearest metal to an H on metal", "neighbours": "O at 2.04, 2.15, 2.25, 2.25 and 2.44 Å; H at 1.77 Å; nearest metal Ga at 3.29 Å", "from_the_defect_Å": 1.77, "in_the_perfect_film": "O at 2.04, 2.16, 2.16, 2.17, 2.25 and 2.25 Å; nearest metal Ga at 3.08 Å", "moved_from_there_Å": 0.14, "in_the_perfect_film_in_r²SCAN": {"C_Q_MHz": 200, "η": 0.88}, "C_Q_MHz": {"r²SCAN": -446, "LAK": -444, "HSE06": -467}, "η": {"r²SCAN": 0.61, "LAK": 0.6, "HSE06": 0.6}}], "other_atoms_within_4_Å": {"columns": "the atom (and its neighbours), its distance from the defect in Å, C_Q in MHz in the perfect film in r²SCAN, the same here in r²SCAN, LAK and HSE06, and η here in r²SCAN", "rows": ["Ga 68 (4 O, was 5 O) 2.47 -16.4 -16.5 -16.6 -17.1 0.29", "O 109 (InGa2) 2.49 -4.17 4.72 4.44 4.92 0.94", "O 129 (In2Ga2) 2.65 3.01 -3.79 -3.66 -3.86 0.23", "O 162 (In3Ga) 2.79 2.39 -2.57 -2.42 -2.70 0.92", "Ga 62 (4 O) 2.83 26.8 20.4 20.5 21.3 0.51", "O 93 (In3Ga, was In2Ga) 2.85 3.08 3.27 3.17 3.35 0.90", "O 138 (InGa2) 2.92 4.21 4.60 4.27 4.80 0.75", "O 131 (In3Ga) 2.92 -2.15 -2.19 -2.13 -2.22 0.34", "Ga 59 (5 O) 2.93 19.6 24.0 24.2 24.7 0.83", "O 126 (In2Ga2) 3.00 2.43 -2.46 -2.28 -2.56 0.77", "Ga 69 (4 O) 3.04 -22.1 22.5 22.5 23.3 0.81", "O 75 (In4) 3.11 -1.80 1.58 1.52 1.59 0.53", "In 42 (6 O) 3.17 228 158 155 165 0.70", "O 170 (InGa2) 3.47 6.20 5.88 5.53 6.08 0.10", "In 9 (5 O) 3.63 260 207 205 217 0.76", "O 103 (In2Ga) 3.64 5.40 5.12 4.80 5.36 0.19", "O 125 (In3Ga) 3.70 -1.72 1.27 1.19 1.34 0.81", "In 5 (5 O) 3.76 139 186 185 194 0.32", "O 89 (In2Ga) 3.77 4.30 3.94 3.56 4.20 0.21", "In 19 (6 O) 3.92 171 -185 -183 -195 0.76", "In 28 (7 O, was 6 O) 3.98 240 225 223 236 0.40"]}, "run_times": ["r²SCAN ground state, with core levels and field gradients, in VASP, 2 runs (180 to 181 atoms): 672 to 885 s each on 16 vCPUs (AMD EPYC).", "LAK ground state, with core levels and field gradients, in VASP (181 atoms): 930 s on 16 vCPUs (AMD EPYC).", "HSE06 ground state, with core levels and field gradients, in VASP (181 atoms): 3,819 s on 16 vCPUs (Intel Xeon)."]}